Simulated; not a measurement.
{"formula": "CsRb2SiF7", "space_group": "P4/mbm", "property": "large polarons", "method": {"name": "r²SCAN, by Fröhlich's model and Feynman's solution of it, from the band masses, the Born charges and the vibrations at Γ", "program": "dft", "known_error": "In our tests on six simple semiconductors and halides, the electrons' coupling lay within 20% of the value that follows from measurements in five (listed by Devreese, arXiv:cond-mat/0004497) and was half of it in CuCl (whose measured phonon we took from memory), and holes, edges of d or f bands and compounds of Pb, Bi or Po weren't tested."}, "notes": ["Masses are in electron masses, at the polar phonons' energy from each band edge, and α is the Fröhlich coupling. The model leaves out short-range forces, which can trap a carrier whatever its α.", "The remaining notes are on the crystal's structure and ground state.", "The gap of a halide in r²SCAN is typically 25 to 35% too narrow, by our tests."], "values": {"electron_frohlich_coupling": 5.02, "electron_polaron_binding_meV": 169, "electron_polaron_mass_m_e": 1.9, "hole_frohlich_coupling": null, "hole_polaron_binding_meV": null, "hole_polaron_mass_m_e": null, "mean_longitudinal_polar_phonon_meV": 31}, "structure": {"cell": {"a": 8.031, "c": 5.859}, "sites": [["Cs", "2a", 0, 0, 0], ["Rb", "4h", 0.1935, 0.6935, 0.5], ["Si", "2d", 0, 0.5, 0], ["F", "2b", 0, 0, 0.5], ["F", "4g", 0.1488, 0.6488, 0], ["F", "8k", 0.3948, 0.8948, 0.2068]], "relaxed_in": "r²SCAN", "starting_structure": "a measured one from the Crystallography Open Database"}, "ground_state": {"method": "r²SCAN", "program": "dft", "energy_above_hull_meV_per_atom": 0, "magnetic_order": "none"}, "notes_on_the_results": {"notes": ["ε∞ is 2.07 and ε₀ is 6.50, and 1/ε∞ − 1/ε₀, as a mean over directions, is 0.328. The longitudinal polar modes that screen most lie between 18 and 96 meV. One mean stands for them only roughly.", "Electrons, at Γ: the conductivity mass is 0.48, and α uses ⟨√m⟩² = 0.48. Summed over the polar modes, α is 5.02, and with a mean phonon of 31 meV the length √(ħ/2mω) is 16.0 Å. The polaron is bound by 169 meV, and its mass is 1.9.", "Holes, at Γ: their bands are flat in some direction, so they have no mass, and the model doesn't apply."]}, "run_times": {"this_property": ["r²SCAN DFPT Γ-point phonons, permittivity and Born charges with their ground state (22 atoms, 24 k-points, further k-points of its own for the field's response): 23 s on 16 vCPUs (AMD EPYC).", "r²SCAN single point with band energies (22 atoms, 24 k-points, bands at 49 k-points): 8 s on 16 vCPUs (AMD EPYC).", "Together these used 8.3 vCPU-minutes."]}}